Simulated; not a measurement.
{"formula": "Y6Pd2Si", "space_group": "P-62m", "property": "Bader charges", "method": {"name": "r²SCAN, with Bader's analysis of the density", "program": "our DFT code", "known_error": "In our tests on over 100 crystals, our DFT code's and VASP's mean charges of an element differed by 0.01 e in the median, and by about 0.3 e at most, in perchlorates, where our DFT code's match a calculation with all the electrons."}, "notes": ["Sites are numbered by element in the order of the structure's list, and are given only where an element's atoms differ by 0.05 e or more.", "A Bader charge is not an oxidation state: in a salt it's usually smaller, and in an alloy it also counts how the atoms share the space.", "Our own script averages the atoms' charges, and gives any maximum of the density on a bond between two like atoms of a non-metal or metalloid to those atoms.", "Electrons between the atoms, as in an electride, count as an atom's unless the density has a maximum there.", "The remaining notes are on the crystal's structure and ground state.", "r²SCAN can give a metal moments that are too large, or that the real one lacks, and can choose the wrong order."], "values": {"mean_charges_e": {"Y": 1.28, "Pd": -2.44, "Si": -2.79}, "charges_of_unlike_sites_e": {"Y1": 1.19, "Y2": 1.36}, "mean_basin_volumes_Å3": {"Y": 19.9, "Pd": 37.0, "Si": 36.8}}, "structure": {"cell": {"a": 7.776, "c": 4.393}, "sites": [["Y", "3f", 0.2626, 0, 0], ["Y", "3g", 0.6024, 0, 0.5], ["Pd", "2c", "1/3", "2/3", 0], ["Si", "1b", 0, 0, 0.5]], "relaxed_in": "r²SCAN", "starting_structure": "a calculated one from the Open Quantum Materials Database"}, "ground_state": {"method": "r²SCAN", "program": "our DFT code", "energy_above_hull_meV_per_atom": 98, "magnetic_order": "antiferromagnetic"}, "run_times": {"this_property": ["Our DFT code, r²SCAN single point with Bader charges, 2 runs (18 atoms, 294 k-points, spin-polarised): 60 to 95 s each on 16 vCPUs."]}}